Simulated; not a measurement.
{"formula": "V2RhPt5", "space_group": "Pbam", "property": "relaxed structure and formation energy", "method": {"name": "r²SCAN", "program": "our DFT code", "known_error": "On magnetic metals in our tests, it missed measured formation enthalpies by 0.08 eV per atom and volumes by 2% on average. Its competing phases and elements may have used any of our builds. Put on one zero, their energies agreed within 0.13 meV per atom in nine of ten, but about one magnetic run in fifty ended in another state."}, "notes": ["A learned potential took the relaxation's first steps, and DFT finished it. No distortion of lower symmetry was looked for, except any that an order of spins or orbitals brings, so the crystal may be unstable against one.", "The values with spin–orbit coupling rest on a further run, with no atom moved and the spins started along c. All the others leave it out. In our tests on six compounds, our DFT code and VASP differed by 0.01 eV per atom on average in the coupling's effect on the formation energy.", "The hull is built from a list of measured and predicted phases of these elements, in the same method. Most of those were relaxed by a learned potential and then loosely by DFT, which in a few left the potential's cell as it was.", "In our tests the cohesive energies of 22 transition metals missed by 0.4 eV per atom on average, and a compound carries its elements' errors in proportion.", "The states at the Fermi level are averaged over about 0.1 eV.", "A label such as Pt1 counts that element's sites, in the structure's order.", "The formation energy is relative to bcc V, fcc Rh and fcc Pt.", "Our list of phases has no other structure of this formula, so none was compared.", "r²SCAN can give a metal moments that are too large, or that the real one lacks, and can choose the wrong order."], "structure": {"cell": {"a": 5.492, "b": 10.995, "c": 3.861}, "sites": [["V", "4g", 0.2415, 0.1228, 0], ["Rh", "2b", 0, 0, 0.5], ["Pt", "2d", 0, 0.5, 0.5], ["Pt", "4g", 0.2509, 0.8767, 0], ["Pt", "4h", 0.0025, 0.7514, 0.5]], "relaxed_in": "r²SCAN", "before_relaxation": {"source": "a calculated one from the Alexandria database", "space_group": "Pbam", "cell": {"a": 5.526, "b": 11.059, "c": 3.887}, "sites": [["V", "4g", 0.2433, 0.1228, 0], ["Rh", "2b", 0, 0, 0.5], ["Pt", "2d", 0, 0.5, 0.5], ["Pt", "4g", 0.249, 0.8766, 0], ["Pt", "4h", 0.0019, 0.7511, 0.5]]}}, "values": {"formation_energy_eV_per_atom": -0.514, "energy_above_hull_meV_per_atom": 0, "cohesive_energy_eV_per_atom": 5.91, "band_gap_eV": 0.0, "states_at_fermi_level_per_eV_per_atom": 0.92, "unenhanced_sommerfeld_coefficient_mJ_per_K2_per_mol_of_atoms": 2.17, "density_g_per_cm3": 16.81, "volume_Å3_per_atom": 14.57, "magnetic_order": "ferrimagnetic", "kind_of_order_is_decided_in_this_method": true, "net_moment_μB_per_formula_unit": 1.91, "formation_energy_with_spin_orbit_eV_per_atom": -0.504, "band_gap_with_spin_orbit_eV": 0.0, "states_at_fermi_level_with_spin_orbit_per_eV_per_atom": 0.94, "dimensions_of_bonding": 3, "is_polar": false, "nearest_neighbours_Å": {"V–Pt": 2.7, "V–Rh": 2.7, "Pt–Pt": 2.73}, "neighbours": {"V": "2 Rh at 2.70 Å and 10 Pt at 2.70 to 2.79 Å [cuboctahedron]", "Rh": "4 V at 2.70 Å and 8 Pt (6 at 2.73 and 2 at 2.75 Å) [cuboctahedron]", "Pt1": "6 Pt (4 at 2.73 and 2 at 2.76 Å), 2 Rh at 2.75 Å and 4 V at 2.75 Å [cuboctahedron]", "Pt2": "4 V (1 at 2.70, 1 at 2.71 and 2 at 2.79 Å), 6 Pt (2 at 2.73, 2 at 2.74 and 2 at 2.76 Å) and 2 Rh at 2.73 Å [cuboctahedron]", "Pt3": "4 V (2 at 2.73 and 2 at 2.78 Å), 1 Rh at 2.73 Å and 7 Pt (2 at 2.74, 2 at 2.75 and 3 at 2.76 Å) [cuboctahedron]"}, "shortest_distances_of_other_pairs_Å": {"V–V": 3.79, "Rh–Rh": 3.86}, "lowest_mixture_of_other_formulas": [{"formula": "VPt3", "space_group": "Pm-3m", "share_of_atoms": 0.8, "formation_energy_eV_per_atom": -0.524, "structure_is_from": "the Materials Project"}, {"formula": "V2Rh5Pt", "space_group": "Amm2", "share_of_atoms": 0.2, "formation_energy_eV_per_atom": -0.453, "structure_is_from": "OQMD"}], "energy_above_that_mixture_meV_per_atom": -5}, "run_times": {"relaxation_and_ground_state": ["The learned potential PET-OMat, first guess at the structure, which DFT may not use (16 atoms): 9 s on 4 vCPUs (AMD EPYC).", "Our DFT code, r²SCAN single point (16 atoms, 48 k-points, spin-polarised): 2.0 min on 4 vCPUs (Intel Xeon).", "Our DFT code, r²SCAN single point (16 atoms, 180 k-points, spin-polarised, light settings): 18 s on 16 vCPUs (AMD EPYC).", "Our DFT code, r²SCAN relaxation, 3 runs (spin-polarised): from 36 s (16 atoms, 180 k-points, 5 steps) to 69 s (32 atoms, 210 k-points, 4 steps) on 16 vCPUs, summing to 2.4 min.", "Our DFT code, r²SCAN single point (16 atoms, 180 k-points, light settings): 28 s on 4 vCPUs (Intel Xeon).", "Our DFT code, r²SCAN single point, 28 runs (spin-polarised): from 7 s (16 atoms, 180 k-points, light settings) to 2.4 min (32 atoms, 96 k-points, light settings) on 16 vCPUs, summing to 20 min.", "Our DFT code, r²SCAN single point with band energies (16 atoms, 420 k-points, bands at 195 k-points, spin-polarised): 38 s on 16 vCPUs (AMD EPYC).", "Our DFT code, r²SCAN single point with density of states (16 atoms, 108 k-points, 864-point k-mesh for the density of states, spin-polarised): 21 s on 16 vCPUs (AMD EPYC).", "Our DFT code, r²SCAN+SOC single point with density of states (16 atoms, 108 k-points, 864-point k-mesh for the density of states): 81 s on 16 vCPUs (AMD EPYC).", "Together these used 6.9 vCPU-hours."]}}